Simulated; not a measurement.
{"formula": "C10H13BrO4S", "space_group": "P-1", "property": "electric field gradients and quadrupole couplings", "method": {"name": "r²SCAN+rVV10", "program": "dft", "known_error": "In our tests on 74 crystals, 83 quadrupole couplings of various elements lay typically 10% from the measured ones, and within 25% four times in five, though small ones can be far off."}, "notes": ["The gradients are for atoms at rest. Vzz is the tensor's principal value of largest size. A coupling is the size of eQVzz/h, for the isotope's tabulated quadrupole moment Q (Stone, IAEA, INDC(NDS)-0833, 2021). A site's number counts its element's sites in the structure's order.", "Our tests had no ²H. Where water or a CH₃, NH₃ or NH₄ group turns, a measured coupling is an average, and can be far smaller.", "The remaining notes are on the crystal's structure and ground state.", "In a crystal of molecules, the gap in r²SCAN+rVV10 was typically 35 to 45% narrower than by G₀W₀ in our tests."], "caution": "Some of these results are doubtful; see the notes after them.", "structure": {"cell": {"a": 5.985, "b": 9.065, "c": 10.554, "alpha": 88.83, "beta": 85.99, "gamma": 77.58}, "sites": [["C", "2i", 0.0289, 0.2569, 0.4016], ["C", "2i", 0.0457, 0.6648, 0.8235], ["C", "2i", 0.072, 0.7618, 0.4645], ["C", "2i", 0.1512, 0.6823, 0.6906], ["C", "2i", 0.1862, 0.7446, 0.0096], ["C", "2i", 0.2734, 0.8336, 0.4636], ["C", "2i", 0.2798, 0.665, 0.1271], ["C", "2i", 0.3283, 0.8565, 0.9603], ["C", "2i", 0.3392, 0.7741, 0.692], ["C", "2i", 0.3916, 0.8401, 0.5653], ["H", "2i", 0.0591, 0.1721, 0.5934], ["H", "2i", 0.0053, 0.7987, 0.0251], ["H", "2i", 0.1191, 0.1467, 0.364], ["H", "2i", 0.1248, 0.6515, 0.4177], ["H", "2i", 0.1523, 0.3298, 0.4003], ["H", "2i", 0.1696, 0.5917, 0.1661], ["H", "2i", 0.2898, 0.7489, 0.1977], ["H", "2i", 0.2979, 0.9551, 0.0222], ["H", "2i", 0.3308, 0.8798, 0.3744], ["H", "2i", 0.4517, 0.5973, 0.1052], ["H", "2i", 0.4946, 0.7065, 0.73], ["H", "2i", 0.4622, 0.107, 0.4415], ["H", "2i", 0.5109, 0.8041, 0.9526], ["O", "2i", 0.0129, 0.9881, 0.8076], ["O", "2i", 0.1571, 0.3185, 0.1499], ["O", "2i", 0.2076, 0.6334, 0.9086], ["O", "2i", 0.4074, 0.037, 0.7747], ["S", "2i", 0.2595, 0.933, 0.8065], ["Br", "2i", 0.3047, 0.4707, 0.6419]], "relaxed_in": "r²SCAN+rVV10", "starting_structure": "a measured one from the Crystallography Open Database"}, "values": {"sites": {"C1": {"Vzz_1e21_V_per_m2": 1.16, "asymmetry": 0.49}, "C2": {"Vzz_1e21_V_per_m2": 3.66, "asymmetry": 0.86}, "C3": {"Vzz_1e21_V_per_m2": 0.65, "asymmetry": 0.71}, "C4": {"Vzz_1e21_V_per_m2": 3.95, "asymmetry": 0.34}, "C5": {"Vzz_1e21_V_per_m2": 5.01, "asymmetry": 0.34}, "C6": {"Vzz_1e21_V_per_m2": 3.56, "asymmetry": 0.28}, "C7": {"Vzz_1e21_V_per_m2": 1.09, "asymmetry": 0.05}, "C8": {"Vzz_1e21_V_per_m2": 2.28, "asymmetry": 0.3}, "C9": {"Vzz_1e21_V_per_m2": 2.12, "asymmetry": 0.69}, "C10": {"Vzz_1e21_V_per_m2": -2.17, "asymmetry": 0.71}, "H1": {"Vzz_1e21_V_per_m2": 2.71, "asymmetry": 0.04, "isotope": "2H", "quadrupole_coupling_size_MHz": 0.188, "highest_NQR_line_MHz": 0.142}, "H2": {"Vzz_1e21_V_per_m2": 2.67, "asymmetry": 0.05, "isotope": "2H", "quadrupole_coupling_size_MHz": 0.184, "highest_NQR_line_MHz": 0.141}, "H3": {"Vzz_1e21_V_per_m2": 2.64, "asymmetry": 0.03, "isotope": "2H", "quadrupole_coupling_size_MHz": 0.182, "highest_NQR_line_MHz": 0.138}, "H4": {"Vzz_1e21_V_per_m2": 2.69, "asymmetry": 0.03, "isotope": "2H", "quadrupole_coupling_size_MHz": 0.186, "highest_NQR_line_MHz": 0.141}, "H5": {"Vzz_1e21_V_per_m2": 2.75, "asymmetry": 0.03, "isotope": "2H", "quadrupole_coupling_size_MHz": 0.19, "highest_NQR_line_MHz": 0.144}, "H6": {"Vzz_1e21_V_per_m2": 2.84, "asymmetry": 0.04, "isotope": "2H", "quadrupole_coupling_size_MHz": 0.196, "highest_NQR_line_MHz": 0.149}, "H7": {"Vzz_1e21_V_per_m2": 2.83, "asymmetry": 0.04, "isotope": "2H", "quadrupole_coupling_size_MHz": 0.196, "highest_NQR_line_MHz": 0.149}, "H8": {"Vzz_1e21_V_per_m2": 2.67, "asymmetry": 0.04, "isotope": "2H", "quadrupole_coupling_size_MHz": 0.185, "highest_NQR_line_MHz": 0.14}, "H9": {"Vzz_1e21_V_per_m2": 2.76, "asymmetry": 0.05, "isotope": "2H", "quadrupole_coupling_size_MHz": 0.19, "highest_NQR_line_MHz": 0.145}, "H10": {"Vzz_1e21_V_per_m2": 2.75, "asymmetry": 0.04, "isotope": "2H", "quadrupole_coupling_size_MHz": 0.19, "highest_NQR_line_MHz": 0.145}, "H11": {"Vzz_1e21_V_per_m2": 2.57, "asymmetry": 0.02, "isotope": "2H", "quadrupole_coupling_size_MHz": 0.177, "highest_NQR_line_MHz": 0.134}, "H12": {"Vzz_1e21_V_per_m2": 2.9, "asymmetry": 0.08, "isotope": "2H", "quadrupole_coupling_size_MHz": 0.2, "highest_NQR_line_MHz": 0.154}, "H13": {"Vzz_1e21_V_per_m2": 2.61, "asymmetry": 0.04, "isotope": "2H", "quadrupole_coupling_size_MHz": 0.181, "highest_NQR_line_MHz": 0.137}, "O1": {"Vzz_1e21_V_per_m2": 11.6, "asymmetry": 0.16, "isotope": "17O", "quadrupole_coupling_size_MHz": 7.21, "highest_NQR_line_MHz": 2.15}, "O2": {"Vzz_1e21_V_per_m2": -15.5, "asymmetry": 0.19, "isotope": "17O", "quadrupole_coupling_size_MHz": 9.58, "highest_NQR_line_MHz": 2.85}, "O3": {"Vzz_1e21_V_per_m2": -17.3, "asymmetry": 0.95, "isotope": "17O", "quadrupole_coupling_size_MHz": 10.7, "highest_NQR_line_MHz": 2.85}, "O4": {"Vzz_1e21_V_per_m2": 11.9, "asymmetry": 0.17, "isotope": "17O", "quadrupole_coupling_size_MHz": 7.36, "highest_NQR_line_MHz": 2.2}, "S": {"Vzz_1e21_V_per_m2": 1.03, "asymmetry": 0.93, "isotope": "33S", "quadrupole_coupling_size_MHz": 1.72, "highest_NQR_line_MHz": 0.978}, "Br": {"Vzz_1e21_V_per_m2": 77.5, "asymmetry": 0.03, "Vzz_axis": "towards a neighbouring C", "isotope": "79Br", "quadrupole_coupling_size_MHz": 579, "highest_NQR_line_MHz": 289}}}, "ground_state": {"method": "r²SCAN+rVV10", "program": "dft", "energy_above_hull_meV_per_atom": 228, "magnetic_order": "none"}, "notes_on_the_results": {"notes": ["By Löwdin's projections, Br's p orbital along the axis of Vzz holds 1.20 electrons, and the two across it 1.95 each on average. These counts move charge from anions to cations, so they compare only between sites with like neighbours, and to about 0.03 electron. In our tests such counts followed large changes of a gradient, but not always those of about 10%.", "Where the asymmetry is near 1, Vzz's sign and axis say little."]}, "run_times": {"this_property": ["r²SCAN+rVV10 single point with electric field gradients (58 atoms, 72 k-points): 20 s on 16 vCPUs (AMD EPYC).", "r²SCAN+rVV10 single point (58 atoms, 72 k-points): 23 s on 16 vCPUs (AMD EPYC).", "Together these used 11 vCPU-minutes."]}}